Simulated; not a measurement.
{"formula": "Dy2B4O9", "space_group": "P-1", "property": "elastic stiffness", "method": {"name": "r²SCAN, from the stresses under strains of about 1% with the atoms relaxed, at 0 K", "program": "our DFT code", "known_error": "In our tests of r²SCAN on semiconductors and insulators without moments, the bulk modulus was typically 6% from the measured one (167 crystals), and the shear modulus 4%, mostly too high (57)."}, "notes": ["The constants are the independent ones, in Voigt's notation, with x along a and y in the plane of a and b.", "The first three moduli are a polycrystal's, as Hill's means of Reuss's and Voigt's bounds, and they give the sound speeds and the Debye temperature. The hydrostatic bulk modulus is a single crystal's, in the limit of zero pressure. The minimum conductivity is Cahill's estimate of what vibrations alone would carry in the same solid fully disordered, at high temperature, and isn't the crystal's.", "An elastically stable crystal can still have unstable vibrations.", "With 4f held in the core, any softening from those electrons' order or their response to a strain is left out. In our tests on 19 such crystals of trivalent lanthanides, eight of them elements, the bulk modulus was typically 4% from the measured one.", "The remaining notes are on the crystal's structure and ground state.", "The measured crystal that matches it was made under high pressure, and may be only metastable at normal pressure.", "Dy is calculated as trivalent, with its 4f electrons held in the core, so their moment and levels are left out. Its PAW file is pslibrary's, regenerated with an added f projector that was set by agreement with VASP.", "The gap in r²SCAN is usually too narrow, but the 4f levels that are left out, above all Pr's and Tb's, can really lie inside a wide gap, and make the real one narrower still."], "values": {"bulk_modulus_GPa": 168, "shear_modulus_GPa": 92.8, "young_modulus_GPa": 235, "poisson_ratio": 0.27, "elastically_stable": true, "elastic_constants_GPa": {"C11": 314, "C12": 89.0, "C13": 115, "C22": 282, "C23": 122, "C33": 312, "C44": 105, "C55": 90.4, "C66": 97.1, "C14": -28.2, "C15": -21.1, "C16": 14.6, "C24": -39.5, "C25": 2.4, "C26": -15.5, "C34": -11.7, "C35": -5.9, "C36": -12.0, "C45": -10.8, "C46": -3.1, "C56": -31.1}, "density_g_per_cm3": 6.21, "hydrostatic_bulk_modulus_GPa": 162, "bulk_modulus_bounds_GPa": [162, 173], "shear_modulus_bounds_GPa": [88.2, 97.3], "universal_anisotropy_index": 0.58, "bulk_over_shear_modulus": 1.81, "young_moduli_along_x_y_z_GPa": [253, 216, 237], "linear_compressibilities_along_x_y_z_per_TPa": [2.11, 2.48, 1.57], "longitudinal_sound_speed_km_per_s": 6.85, "transverse_sound_speed_km_per_s": 3.87, "mean_sound_speed_km_per_s": 4.3, "debye_temperature_K": 613, "minimum_lattice_thermal_conductivity_W_per_m_K": 1.9}, "structure": {"cell": {"a": 6.132, "b": 6.394, "c": 7.46, "alpha": 102.54, "beta": 97.26, "gamma": 102.51}, "sites": [["Dy", "2i", 0.0489, 0.0912, 0.2862], ["Dy", "2i", 0.387, 0.6764, 0.3586], ["B", "2i", 0.1251, 0.3562, 0.6506], ["B", "2i", 0.1611, 0.6819, 0.9264], ["B", "2i", 0.2318, 0.334, 0.9808], ["B", "2i", 0.4957, 0.1464, 0.1909], ["O", "2i", 0.0046, 0.79, 0.0205], ["O", "2i", 0.0373, 0.5368, 0.7479], ["O", "2i", 0.0805, 0.8183, 0.4458], ["O", "2i", 0.2635, 0.2628, 0.7887], ["O", "2i", 0.275, 0.5722, 0.0402], ["O", "2i", 0.2798, 0.4066, 0.5235], ["O", "2i", 0.3114, 0.8688, 0.8782], ["O", "2i", 0.3623, 0.2838, 0.1439], ["O", "2i", 0.4315, 0.045, 0.3254]], "relaxed_in": "r²SCAN", "starting_structure": "a measured one from the Crystallography Open Database"}, "ground_state": {"method": "r²SCAN", "program": "our DFT code", "energy_above_hull_meV_per_atom": 17, "magnetic_order_without_4f_moments": "none"}, "run_times": {"this_property": ["Our DFT code, r²SCAN relaxation in a fixed cell for the elastic constants, 13 runs (30 atoms, 80 k-points): from 18 s (5 steps) to 41 s (6 steps) on 16 vCPUs (AMD EPYC), summing to 6.5 min."]}}